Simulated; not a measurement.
{"formula": "Y4Bi2PSe", "space_group": "P2/m", "property": "plasma frequency and Fermi velocity", "method": {"name": "r²SCAN+rVV10", "program": "The DFT code and BoltzTraP2 26.3.1", "known_error": "In our tests on 28 metals, its plasma frequencies missed the measured ones by 13% in the median and were mostly too high, most of all in the magnets Fe and FeSn, at 1.7 and 2.6 times the measured."}, "notes": ["BoltzTraP2 interpolated the bands from 732 irreducible k-points. The sums over the Fermi surface are at 300 K, without spin–orbit coupling. The plasma frequency is Drude's, unscreened. All electrons are taken to have one mean free path λ, which isn't calculated. Correlations that make electrons heavier are left out."], "structure": {"cell": {"a": 7.327, "b": 4.218, "c": 7.382, "beta": 109.26}, "sites": [["Y", "2m", 0.2335, 0, 0.725], ["Y", "2n", 0.2472, 0.5, 0.2704], ["Bi", "1a", 0, 0, 0], ["Bi", "1e", 0.5, 0.5, 0], ["P", "1f", 0, 0.5, 0.5], ["Se", "1g", 0.5, 0, 0.5]], "relaxed_in": "r²SCAN+rVV10", "starting_structure": "a calculated one from the Alexandria database"}, "values": {"plasma_frequency_eV": 3.41, "rms_fermi_velocity_1e5_m_per_s": 6.63, "resistivity_times_mean_free_path_1e-16_ohm_m2": 28.4, "lowest_plasma_frequency_eV": 3.22, "highest_plasma_frequency_eV": 3.53, "resistivity_times_mean_free_path_along_best_axis_1e-16_ohm_m2": 27.2, "resistivity_times_mean_free_path_along_worst_axis_1e-16_ohm_m2": 30.6}, "ground_state": {"method": "r²SCAN+rVV10", "program": "dft", "energy_above_hull_meV_per_atom": 67, "magnetic_order": "none"}, "notes_on_the_results": {"notes": ["The plasma frequency is 3.53 eV along b, 3.47 at 7° from the normal to the bc plane and 3.22 at 7° from c, with a root mean square of 3.41. On their own k-mesh, these sums have 0.27 states per eV and atom at the Fermi level.", "The resistivity times λ is 27.2 × 10⁻¹⁶ Ω m² at 5° from the normal to the bc plane, 27.5 along b and 30.6 at 5° from c, with a harmonic mean of 28.4."]}, "run_times": {"this_property": ["r²SCAN+rVV10 single point with band energies, 5 runs (8 atoms, 224 k-points): from 11 s (bands at 100 k-points) to 17 s (bands at 732 k-points) on 16 vCPUs (AMD EPYC), summing to 70 s.", "BoltzTraP2, band interpolation and Boltzmann transport, 3 runs (8 atoms, 3 bands): from 3 s (100 irreducible k-points) to 5 s (732 irreducible k-points) on 4 vCPUs (AMD EPYC), summing to 12 s.", "Together these used 19 vCPU-minutes."]}}